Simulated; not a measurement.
{"step": "CH2CH(CH)O* → CH2CHO* + CH*", "face": "Ir(111)", "about": "Part of a network of reactions for the thermal atomic layer deposition of Ir on itself. The slab was cut from the crystal at rev-vdW-DF2's lattice (a = 3.859 Å), and is 11.1 Å thick, with its lowest 67% of atoms held. In rev-vdW-DF2's tests of this slab with Cl, CO and an adatom, a finer k-mesh than the energies' moved an energy of adsorption by up to 0.02 eV (1.0%), a wider cell (where the site was the same) by 0.05 eV (2.3%), and more held layers by 0.06 eV (2.9%), where the percentages are of those energies' mean size.", "method": "Plane-wave PAW DFT in our DFT code. rev-vdW-DF2 made the structures and vibrations, from starts that learned potentials proposed, and r²SCAN+rVV10, optB88-vdW and RPBE are single points on those structures. optB88-vdW is close kin to rev-vdW-DF2, so their agreement shows little, and RPBE has no dispersion, so it binds large fragments too weakly. A star marks what is adsorbed. Each fragment is alone in its cell on a clean face, where a film that grows is crowded and rough. Energies are electronic, with no zero-point energy unless they say so. The slab is Ir96, with its lowest 64 atoms held, in a cell of 1.03 nm² by 27.5 Å, with a dipole correction. Its k-mesh is 2×2 shifted for structures and 3×3 shifted for energies, which are extrapolated from a Gaussian smearing of 0.2 eV. Each energy had a search for lower electronic states. rev-vdW-DF2's also tested for a magnet, and the other methods have spin only where it found one. Wavenumbers are with the slab held still, so by the reduced mass the stretch of a bond to one of its atoms is too low, by up to about half where that atom is much the lighter. Reactants and products are each at their lowest found, and apart, from runs that aren't among those timed here. Atoms count as bonded within 1.22 times the sum of their covalent radii plus 0.1 Å, and hollows of different stacking aren't told apart.", "search": "The learned potential PET-MAD began 18 scans and 40 guesses with the bonds half made, and refined the lowest, which it also tried at 24 other places. Another learned potential climbed from 32 copies of the lowest tops. DFT tried 3 of the lowest paths, and a lower one may exist. Moves between sites and conformers are taken to be faster than the step. One calculator jumped between all these structures, which is the likely cause of any warning on its trajectory's energy.", "known_errors": ["Against 15 barriers of small molecules on Ru, Rh, Ir and NiAl, derived from measurements (three are those of functionals that match molecular beams, one of them RPBE), the mean absolute error was 0.41 eV (46% of the mean size) in rev-vdW-DF2, 0.50 (55%) in r²SCAN+rVV10, 0.35 (39%) in optB88-vdW and 0.16 (18%) in RPBE. On average rev-vdW-DF2 put the 7 from the gas 0.56 eV (77%) too low, the 5 splittings on the surface 0.29 eV (31%) too low and the 3 recombinations 0.28 eV (22%) too high. In rev-vdW-DF2, 29 differences between them of over 0.2 eV (0.87 on average) were 58% off, and 86% had the right sign. So rev-vdW-DF2 missed our pass mark (0.2 eV and 25%, with differences under 50% off and 85% right in sign). RPBE met it. Trends between faces are barely tested. No measured case had a halogen, a precursor or a large ligand, or was on Mo or a silicide.", "A random 162 steps were searched again on PET-MAD alone, about three times as hard and from another seed. In rev-vdW-DF2 its top was over 0.1 eV lower (about 14% of a typical barrier) in 24, and that much higher in 11. Only 10 of the lower ones were converged saddles that lead to the products, and those were at most 0.5 eV lower.", "As a test of the program alone, VASP made r²SCAN+rVV10 single points on the same structures for 1099 steps of smaller fragments without spin. Its barriers differed from our DFT code's by a mean 0.004 eV (0.6% of their mean size), and by at most 0.03."], "outcome": "The top is a saddle that was converged on DFT's forces, with a negative curvature along its mode. DFT relaxations from its two sides gave the structures before and after it. Those could stop at 0.05 eV/Å, so either may be a shelf and no true minimum.", "top_above_the_reactants_eV": {"rev-vdW-DF2": 0.36, "r²SCAN+rVV10": 0.37, "optB88-vdW": 0.45, "RPBE": 0.43, "range": "0.09 eV, 22% of their mean size (0.09 eV without RPBE)"}, "reaction_energy_eV": {"rev-vdW-DF2": -1.12, "r²SCAN+rVV10": -1.27, "optB88-vdW": -1.02, "RPBE": -1.08, "range": "0.25 eV, 22% of their mean size (0.25 eV without RPBE)", "signs": "agree"}, "rates": {"about": "By transition-state theory, at kT/h over the highest in free energy of the top and the two sides, with no tunnelling, diffusion or count of equivalent paths. Where two fragments meet, a constant is per site, and is to be multiplied by both coverages. The adsorbate's atoms vibrate harmonically on a rigid slab, with imaginary modes and those under 50 cm⁻¹ raised to that, which understates the entropy of what is loosely bound.", "°C": [200, 300, 400], "forward": {"rev-vdW-DF2_zero_point_change_to_the_top_eV": -0.08, "rev-vdW-DF2_prefactor_over_the_top_at_300_°C_per_s": "6.3e+12", "log10_rate_constant_per_s": {"rev-vdW-DF2": [9.7, 10.3, 10.7], "r²SCAN+rVV10": [9.6, 10.2, 10.6], "optB88-vdW": [8.8, 9.5, 10.1], "RPBE": [9.0, 9.7, 10.2], "range": [0.9, 0.8, 0.6], "range_without_RPBE": [0.9, 0.8, 0.6]}}, "backward": {"rev-vdW-DF2_zero_point_change_to_the_top_eV": -0.01, "rev-vdW-DF2_prefactor_over_the_top_at_300_°C_per_s": "2.7e+12", "log10_rate_constant_per_s": {"rev-vdW-DF2": [-3.3, -0.5, 1.4], "r²SCAN+rVV10": [-5.0, -2.0, 0.2], "optB88-vdW": [-3.1, -0.4, 1.5], "RPBE": [-3.5, -0.7, 1.2], "range": [1.9, 1.6, 1.3], "range_without_RPBE": [1.9, 1.6, 1.3]}}}, "in_rev-vdW-DF2": {"apart": {"CH2CH(CH)O*": "C to 1 Ir (×2); O to 1 Ir", "CH2CHO*": "C to 1 Ir; O to 1 Ir", "CH*": "C to 3 Ir"}, "along_the_path": {"before": {"eV_against_the_top_on_the_structures_mesh": -0.33, "parting_C1–C3_Å": 1.53, "bonded": "C to 2 Ir; C to 1 Ir; O to 1 Ir"}, "top": {"eV_against_the_top_on_the_structures_mesh": 0.0, "parting_C1–C3_Å": 1.89, "bonded": "C to 3 Ir; C to 1 Ir; O to 1 Ir"}, "after": {"eV_against_the_top_on_the_structures_mesh": -1.06, "parting_C1–C3_Å": 2.98, "bonded": "C to 3 Ir; C to 1 Ir; O to 1 Ir"}}, "at_the_top": {"bonds_to_the_slab_Å": {"C1–Ir(s)": [1.98, 2.1, 2.33], "C5–Ir(s)": [2.13], "O8–Ir(s)": [2.04]}, "own_bonds_Å": {"C1–H2": 1.11, "C1–C3": 1.89, "C3–H4": 1.1, "C3–C5": 1.49, "C5–H6": 1.1, "C5–H7": 1.11, "C3–O8": 1.32}, "bader_charge_e": -0.62, "bader_charges_e": {"C1": -0.42, "H2": 0.09, "C3": 0.68, "H4": 0.06, "C5": -0.1, "H6": 0.04, "H7": 0.03, "O8": -1.0}, "work_function_eV": {"clean": 5.75, "with_it": 5.07}, "d_band_centre_of_the_bonded_atoms_when_clean_eV": -2.13, "largest_move_of_a_slab_atom_Å": 0.25, "wavenumbers_cm-1": "568i 141 154 211 374 425 428 483 552 591 721 752 838 922 944 1046 1081 1205 1301 1374 2843 2897 2927 3017", "structure_Å": "C1 0.00 0.00 1.48; H2 -0.02 -0.78 2.27; C3 0.55 1.46 2.55; H4 0.17 1.22 3.56; C5 1.97 1.15 2.23; H6 2.39 0.32 2.81; H7 2.62 2.05 2.31; O8 0.03 2.58 2.09; Ir(s) 0.16 -1.82 0.04; Ir(s) -1.27 0.53 0.06; Ir(s) 1.60 0.53 0.23; Ir(s) 0.15 2.95 0.08"}}, "run_times": ["a search for a fragment's poses with the learned potential PET-MAD (104 atoms): 959 s on 16 vCPUs (AMD EPYC).", "a search for a step's saddles with the learned potential PET-MAD (104 atoms): 978 s on 16 vCPUs (AMD EPYC).", "rev-vdW-DF2 search for a saddle and its ends in our DFT code, with the learned potential PET-MAD choosing the steps, 2 runs (104 atoms): 816 to 1,746 s each on 16 vCPUs (AMD EPYC).", "rev-vdW-DF2 relaxation of a slab in our DFT code (96 atoms): 58 s on 16 vCPUs (AMD EPYC).", "rev-vdW-DF2 single point on a slab in our DFT code, with a search for lower electronic states, 3 runs (96 to 104 atoms): 30 to 785 s each on 16 vCPUs (AMD EPYC).", "r²SCAN+rVV10 single point on a slab in our DFT code, with a search for lower electronic states, 2 runs (96 to 104 atoms): 206 to 479 s each on 16 vCPUs (AMD EPYC).", "optB88-vdW single point on a slab in our DFT code, with a search for lower electronic states, 2 runs (96 to 104 atoms): 52 to 112 s each on 16 vCPUs (AMD EPYC).", "RPBE single point on a slab in our DFT code, with a search for lower electronic states, 2 runs (96 to 104 atoms): 39 to 107 s each on 16 vCPUs (AMD EPYC).", "searches for saddles and their ends with a learned potential, and not DFT (104 atoms): 16 s on one shared H100.", "rev-vdW-DF2 force constants of an adsorbate by finite differences in our DFT code, 2 runs (104 atoms): 802 to 811 s each on 16 vCPUs (AMD EPYC)."]}